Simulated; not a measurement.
{"formula": "La3Cu3Al8", "space_group": "Immm", "property": "Bader charges", "method": {"name": "r²SCAN, with Bader's analysis of the density", "program": "our DFT code", "known_error": "In our tests on over 100 crystals, our DFT code's and VASP's mean charges of an element differed by 0.01 e in the median, and by about 0.3 e at most, in perchlorates, where our DFT code's match a calculation with all the electrons."}, "notes": ["Sites are numbered by element in the order of the structure's list, and are given only where an element's atoms differ by 0.05 e or more.", "A Bader charge is not an oxidation state: in a salt it's usually smaller, and in an alloy it also counts how the atoms share the space.", "Our own script averages the atoms' charges, and gives any maximum of the density on a bond between two like atoms of a non-metal or metalloid to those atoms.", "Electrons between the atoms, as in an electride, count as an atom's unless the density has a maximum there."], "structure": {"cell": {"a": 4.418, "b": 10.044, "c": 12.563}, "sites": [["La", "2a", 0, 0, 0], ["La", "4i", 0, 0, 0.3135], ["Cu", "2d", 0.5, 0, 0.5], ["Cu", "4h", 0, 0.2243, 0.5], ["Al", "8l", 0, 0.2863, 0.1158], ["Al", "8l", 0, 0.3608, 0.3363]], "relaxed_in": "r²SCAN", "starting_structure": "a calculated one from the Alexandria database"}, "values": {"mean_charges_e": {"La": 1.28, "Cu": -1.33, "Al": 0.02}, "charges_of_unlike_sites_e": {"La1": 1.21, "La2": 1.32, "Cu1": -1.05, "Cu2": -1.48, "Al1": 0.17, "Al2": -0.13}, "mean_basin_volumes_Å3": {"La": 22.7, "Cu": 21.2, "Al": 18.4}}, "ground_state": {"method": "r²SCAN", "program": "our DFT code", "energy_above_hull_meV_per_atom": 114, "magnetic_order": "none"}, "run_times": {"this_property": ["Our DFT code, r²SCAN single point with Bader charges (14 atoms, 324 k-points): 15 s on 16 vCPUs (AMD EPYC)."]}}